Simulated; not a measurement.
{"formula": "C10H13NO5", "space_group": "P-1", "property": "Bader charges", "method": {"name": "r²SCAN+rVV10, with Bader's analysis of the density", "program": "our DFT code", "known_error": "In our tests on over 100 crystals, our DFT code's and VASP's mean charges of an element differed by 0.01 e in the median, and by about 0.3 e at most, in perchlorates, where our DFT code's match a calculation with all the electrons."}, "notes": ["Sites are numbered by element in the order of the structure's list, and are given only where an element's atoms differ by 0.05 e or more.", "A Bader charge is not an oxidation state: in a salt it's usually smaller, and in an alloy it also counts how the atoms share the space.", "Our own script averages the atoms' charges, and gives any maximum of the density on a bond between two like atoms of a non-metal or metalloid to those atoms.", "The remaining notes are on the crystal's structure and ground state.", "In a crystal of molecules, the gap in r²SCAN+rVV10 was typically 35 to 45% narrower than by G₀W₀ in our tests."], "values": {"mean_charges_e": {"C": 0.27, "H": 0.38, "O": -1.27, "N": -1.39}, "charges_of_unlike_sites_e": {"C1": -0.02, "C2": -0.02, "C3": 0.46, "C4": 0.57, "C5": -0.02, "C6": 0.01, "C7": 0.03, "C8": -0.02, "C9": 1.77, "C10": -0.03, "H1": 0.08, "H2": 0.63, "H3": 0.15, "H4": 0.57, "H5": 0.1, "H6": 0.62, "H7": 0.09, "H8": 0.63, "H9": 0.61, "H10": 0.64, "H11": 0.12, "H12": 0.1, "H13": 0.63}, "mean_basin_volumes_Å3": {"C": 9.7, "H": 3.8, "O": 18.2, "N": 12.5}}, "structure": {"cell": {"a": 7.525, "b": 7.562, "c": 9.812, "alpha": 79.34, "beta": 87.39, "gamma": 65.99}, "sites": [["C", "2i", 0.0096, 0.1509, 0.1484], ["C", "2i", 0.0561, 0.947, 0.7431], ["C", "2i", 0.1047, 0.7638, 0.9751], ["C", "2i", 0.1383, 0.5805, 0.2013], ["C", "2i", 0.2337, 0.9643, 0.7561], ["C", "2i", 0.2885, 0.7722, 0.9888], ["C", "2i", 0.3212, 0.5787, 0.2199], ["C", "2i", 0.3478, 0.879, 0.8753], ["C", "2i", 0.403, 0.3346, 0.8579], ["C", "2i", 0.397, 0.6743, 0.1158], ["H", "2i", 0.0304, 0.9862, 0.3526], ["H", "2i", -0.0071, 0.7026, 0.5376], ["H", "2i", 0.072, 0.5107, 0.2811], ["H", "2i", 0.1031, 0.3313, 0.9287], ["H", "2i", 0.1465, 0.1646, 0.1563], ["H", "2i", 0.1886, 0.5361, 0.6015], ["H", "2i", 0.2799, 0.0473, 0.6709], ["H", "2i", 0.3155, 0.0361, 0.4315], ["H", "2i", 0.3631, 0.2147, 0.4398], ["H", "2i", 0.3112, 0.7323, 0.4933], ["H", "2i", 0.4026, 0.501, 0.3163], ["H", "2i", 0.4856, 0.8896, 0.8833], ["H", "2i", 0.4845, 0.7266, 0.3933], ["O", "2i", 0.1316, 0.6372, 0.5198], ["O", "2i", 0.2597, 0.181, 0.4126], ["O", "2i", 0.2987, 0.332, 0.9612], ["O", "2i", 0.3535, 0.3481, 0.7345], ["O", "2i", 0.416, 0.7789, 0.4745], ["N", "2i", 0.0377, 0.6702, 0.0837]], "relaxed_in": "r²SCAN+rVV10", "starting_structure": "a measured one from the Crystallography Open Database"}, "ground_state": {"method": "r²SCAN+rVV10", "program": "our DFT code", "energy_above_hull_meV_per_atom": 135, "magnetic_order": "none"}, "notes_on_the_results": {"notes": ["The remaining notes are on the crystal's structure and ground state.", "Its volume ends 9% smaller than in the measured structure from which it began. The calculation leaves out thermal and zero-point expansion."]}, "run_times": {"this_property": ["Our DFT code, r²SCAN+rVV10 single point with Bader charges (58 atoms, 80 k-points): 27 s on 16 vCPUs (AMD EPYC)."]}}